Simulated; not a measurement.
{"material": "amorphous Hf₀.₈Mg₀.₂O₁.₈ on GaN", "family": "amorphous insulators on GaN and silicon carbide", "design": {"channel": "GaN", "host": "Hf", "guest": "Mg", "share": 0.2, "nitrogen": 0}, "what": "one cell of amorphous Hf₀.₈Mg₀.₂O₁.₈", "formula": "Hf28Mg7O63", "method": "Quenched from the melt with the learned potential PET-MAD, which also gave the vibrations, and relaxed with its cell in r²SCAN (our DFT code). The gap with vibrations is from one snapshot, so its difference from the gap at rest is noisy. A gap is at Γ. It passes over one filled level for every 20 anions, and up to as many empty ones that are spread over fewer than ten atoms. The optical permittivity is from r²SCAN in VASP.", "check_against_measurements": {"summary": "Barriers for holes were compared with 18 photoemission values from three groups, mostly of simple oxides on GaN. A change of insulator within one group's values was 0.63 eV off, against 1.03 eV for predicting no change, but among the metal oxides alone it was hardly better than predicting no change. Barriers for electrons failed the same check (1.6 eV off, no better than no change), and oxynitrides, the interface's own dipole and the other properties are unchecked.", "properties": {"barrier for holes": {"bar": "missed, with an error in a change of 0.63 eV, where 0.5 was allowed and predicting no change gives 1.03", "least_change_taken_as_resolved": "0.65 eV"}}, "failed": {"barrier for electrons": "an error in a change of 1.63 eV, against a bar of 0.50 and 1.60 for predicting no change"}}, "caveats": ["The hybrid's gaps of these glasses can miss those of real films by about 2 eV either way. Silica's is 9.9 eV against a measured 8.9 (Afanas'ev and Stesmans, 2000), and MgO's barriers on GaN are 2.3 eV for holes and 0.1 for electrons, against a measured 1.2 and 2.8 (Supardan and colleagues, 2019)."], "caution": "Some of these results are doubtful; see the notes after them.", "quench_ps": 13.8, "partly_crystallised": true, "density_g_cm3": 8.116, "optical_permittivity_zz": 3.843, "gap_ev": {"r2scan": 4.662, "hse06": 5.754, "dielectric_dependent_pbe0": 6.606, "dielectric_dependent_pbe0_with_vibrations": 6.372}, "cations": {"Hf": {"anions_around": 6.214, "median_bond_angstrom": 2.098}, "Mg": {"anions_around": 4.857, "median_bond_angstrom": 2.056}}, "largest_force_left_ev_angstrom": 0.055, "structure_from_learned_potential": {"lattice_angstrom": [[10.836, 0.0, 0.0], [0.0, 10.836, 0.0], [0.0, 0.0, 10.836]], "sites_fractional": [["O", 0.5583, 0.9305, 0.0077], ["Hf", 0.0484, 0.4892, 0.3937], ["Hf", 0.182, 0.4333, 0.1183], ["O", 0.9139, 0.8925, 0.2337], ["Hf", 0.2405, 0.5424, 0.6616], ["Hf", 0.8796, 0.8051, 0.8521], ["O", 0.6606, 0.1507, 0.8927], ["O", 0.6848, 0.2619, 0.4231], ["Mg", 0.8372, 0.4453, 0.2389], ["O", 0.2077, 0.5036, 0.2999], ["O", 0.223, 0.2505, 0.1724], ["O", 0.4143, 0.9913, 0.8363], ["O", 0.8818, 0.7432, 0.5744], ["O", 0.1063, 0.0382, 0.2153], ["Mg", 0.8774, 0.9749, 0.4151], ["Hf", 0.1987, 0.157, 0.002], ["O", 0.3603, 0.2217, 0.9278], ["O", 0.2295, 0.6061, 0.073], ["O", 0.8589, 0.4522, 0.4367], ["Hf", 0.5514, 0.8039, 0.8654], ["O", 0.1852, 0.8336, 0.1798], ["Hf", 0.5386, 0.2414, 0.5482], ["O", 0.7229, 0.7504, 0.9559], ["O", 0.1264, 0.3567, 0.9569], ["O", 0.4471, 0.2543, 0.3804], ["O", 0.2135, 0.1323, 0.3863], ["O", 0.8809, 0.1547, 0.3366], ["O", 0.578, 0.0634, 0.6194], ["O", 0.3941, 0.7459, 0.9458], ["Hf", 0.0109, 0.9457, 0.0821], ["O", 0.9198, 0.3826, 0.6617], ["Hf", 0.6942, 0.1609, 0.2651], ["O", 0.3441, 0.0469, 0.0945], ["Hf", 0.7345, 0.5461, 0.9371], ["O", 0.7267, 0.32, 0.1687], ["O", 0.7943, 0.5611, 0.1086], ["O", 0.187, 0.7521, 0.4123], ["Hf", 0.0809, 0.7875, 0.5859], ["Hf", 0.2617, 0.6806, 0.2502], ["O", 0.9661, 0.7624, 0.0258], ["O", 0.7084, 0.2611, 0.6492], ["Hf", 0.1806, 0.9334, 0.3539], ["Hf", 0.8484, 0.2672, 0.516], ["O", 0.3729, 0.4341, 0.1048], ["Hf", 0.8639, 0.7198, 0.1796], ["Mg", 0.3006, 0.8743, 0.0348], ["O", 0.757, 0.0812, 0.1179], ["Hf", 0.5382, 0.3918, 0.1772], ["O", 0.8541, 0.6136, 0.7964], ["O", 0.1578, 0.9712, 0.9596], ["Hf", 0.5212, 0.5504, 0.491], ["Mg", 0.1339, 0.9906, 0.7775], ["O", 0.2303, 0.9354, 0.6289], ["O", 0.1445, 0.1685, 0.8114], ["O", 0.542, 0.739, 0.4605], ["O", 0.9988, 0.1579, 0.0581], ["Hf", 0.3825, 0.1213, 0.2743], ["Hf", 0.4053, 0.9832, 0.6587], ["O", 0.7358, 0.8902, 0.7465], ["Mg", 0.3096, 0.2912, 0.7734], ["O", 0.4294, 0.7342, 0.2247], ["O", 0.5187, 0.2075, 0.1451], ["Mg", 0.2078, 0.2321, 0.5382], ["O", 0.3637, 0.1785, 0.6292], ["Hf", 0.5522, 0.8464, 0.3125], ["O", 0.8693, 0.9633, 0.9556], ["Hf", 0.8629, 0.5594, 0.613], ["Hf", 0.4125, 0.5601, 0.9561], ["O", 0.5029, 0.4062, 0.6043], ["Hf", 0.7435, 0.0923, 0.7196], ["Hf", 0.0602, 0.2056, 0.2789], ["Hf", 0.6846, 0.7968, 0.5798], ["O", 0.5634, 0.495, 0.3239], ["O", 0.3413, 0.5695, 0.517], ["O", 0.5681, 0.6159, 0.8494], ["O", 0.0401, 0.9343, 0.471], ["Hf", 0.0177, 0.3124, 0.8056], ["O", 0.0547, 0.3009, 0.4484], ["O", 0.0089, 0.871, 0.7416], ["Hf", 0.4958, 0.1032, 0.9776], ["O", 0.8953, 0.1704, 0.817], ["O", 0.5151, 0.8256, 0.6808], ["O", 0.5609, 0.0341, 0.2874], ["O", 0.8611, 0.0899, 0.5754], ["Hf", 0.8229, 0.2023, 0.9894], ["O", 0.1895, 0.7021, 0.7132], ["O", 0.1691, 0.3633, 0.6749], ["O", 0.3358, 0.4807, 0.8137], ["O", 0.9592, 0.616, 0.2926], ["O", 0.6844, 0.6019, 0.5859], ["O", 0.0132, 0.3825, 0.2181], ["O", 0.7126, 0.9015, 0.4369], ["Mg", 0.7216, 0.914, 0.0671], ["O", 0.3679, 0.951, 0.3623], ["O", 0.0588, 0.5777, 0.5586], ["O", 0.8477, 0.3807, 0.9269], ["O", 0.6921, 0.7929, 0.205], ["O", 0.5789, 0.4682, 0.0156]]}, "structure_after_r2scan": {"lattice_angstrom": [[10.558, 0.176, 0.005], [0.176, 11.121, -0.149], [0.005, -0.149, 10.766]], "sites_fractional": [["O", 0.5551, 0.9225, 0.0209], ["Hf", 0.0488, 0.4854, 0.3871], ["Hf", 0.1814, 0.4327, 0.1153], ["O", 0.8826, 0.9052, 0.2137], ["Hf", 0.243, 0.5376, 0.6627], ["Hf", 0.8847, 0.8047, 0.8507], ["O", 0.6575, 0.1518, 0.8756], ["O", 0.668, 0.2669, 0.4184], ["Mg", 0.8301, 0.4475, 0.2333], ["O", 0.2112, 0.5067, 0.2963], ["O", 0.2206, 0.2498, 0.1743], ["O", 0.4303, 0.9909, 0.8427], ["O", 0.8846, 0.7357, 0.5819], ["O", 0.0842, 0.0313, 0.2314], ["Mg", 0.8703, 0.9781, 0.4071], ["Hf", 0.2056, 0.1565, 0.0004], ["O", 0.3719, 0.2148, 0.936], ["O", 0.2236, 0.6023, 0.0713], ["O", 0.8543, 0.452, 0.4303], ["Hf", 0.5479, 0.8059, 0.8681], ["O", 0.1794, 0.8367, 0.1827], ["Hf", 0.5328, 0.2431, 0.5594], ["O", 0.7265, 0.751, 0.9536], ["O", 0.1283, 0.3519, 0.9547], ["O", 0.4095, 0.2491, 0.4123], ["O", 0.2072, 0.123, 0.3887], ["O", 0.8744, 0.1598, 0.3301], ["O", 0.5826, 0.0609, 0.6116], ["O", 0.3882, 0.7497, 0.9456], ["Hf", 0.0148, 0.9446, 0.0803], ["O", 0.915, 0.3805, 0.6574], ["Hf", 0.6926, 0.1651, 0.2601], ["O", 0.3467, 0.0494, 0.1038], ["Hf", 0.7385, 0.5523, 0.9316], ["O", 0.7303, 0.3184, 0.1564], ["O", 0.8083, 0.5644, 0.102], ["O", 0.1972, 0.7553, 0.4162], ["Hf", 0.0824, 0.7814, 0.5848], ["Hf", 0.2553, 0.6819, 0.2485], ["O", 0.9744, 0.7653, 0.0242], ["O", 0.7089, 0.2562, 0.6484], ["Hf", 0.1794, 0.9346, 0.363], ["Hf", 0.8412, 0.2704, 0.5119], ["O", 0.3725, 0.4314, 0.0934], ["Hf", 0.8684, 0.7202, 0.1769], ["Mg", 0.3108, 0.8803, 0.0479], ["O", 0.7137, 0.092, 0.0904], ["Hf", 0.54, 0.3955, 0.168], ["O", 0.8677, 0.6106, 0.7986], ["O", 0.1644, 0.9756, 0.9606], ["Hf", 0.525, 0.5474, 0.4921], ["Mg", 0.1312, 0.9951, 0.7746], ["O", 0.2351, 0.9373, 0.6262], ["O", 0.15, 0.1678, 0.8131], ["O", 0.5456, 0.7299, 0.4556], ["O", 0.9933, 0.1568, 0.064], ["Hf", 0.3834, 0.1192, 0.2844], ["Hf", 0.4112, 0.9883, 0.6638], ["O", 0.7393, 0.8909, 0.744], ["Mg", 0.3093, 0.2934, 0.7879], ["O", 0.4237, 0.7366, 0.2206], ["O", 0.5101, 0.2172, 0.1675], ["Mg", 0.2314, 0.243, 0.5262], ["O", 0.3676, 0.179, 0.647], ["Hf", 0.5502, 0.8441, 0.317], ["O", 0.8692, 0.9622, 0.955], ["Hf", 0.8684, 0.556, 0.6146], ["Hf", 0.4104, 0.5681, 0.9581], ["O", 0.5031, 0.4104, 0.6076], ["Hf", 0.7493, 0.0857, 0.7109], ["Hf", 0.0592, 0.2059, 0.2747], ["Hf", 0.686, 0.7905, 0.5802], ["O", 0.5616, 0.4899, 0.3205], ["O", 0.3425, 0.5713, 0.518], ["O", 0.5684, 0.6206, 0.8476], ["O", 0.0288, 0.9192, 0.4686], ["Hf", 0.0168, 0.3104, 0.8018], ["O", 0.0609, 0.3049, 0.4419], ["O", 0.0112, 0.8743, 0.7401], ["Hf", 0.5142, 0.0977, 0.9907], ["O", 0.901, 0.1663, 0.812], ["O", 0.5154, 0.8266, 0.6801], ["O", 0.5708, 0.0346, 0.2921], ["O", 0.866, 0.0963, 0.5627], ["Hf", 0.8194, 0.2048, 0.9818], ["O", 0.189, 0.6962, 0.7146], ["O", 0.1719, 0.3632, 0.6772], ["O", 0.3368, 0.481, 0.8194], ["O", 0.9651, 0.6271, 0.2979], ["O", 0.6854, 0.5995, 0.5924], ["O", 0.0102, 0.386, 0.2157], ["O", 0.7129, 0.8922, 0.4402], ["Mg", 0.727, 0.9138, 0.0807], ["O", 0.3747, 0.9502, 0.3653], ["O", 0.0633, 0.5707, 0.5558], ["O", 0.8486, 0.3767, 0.919], ["O", 0.6868, 0.7794, 0.2055], ["O", 0.5834, 0.4807, 0.0159]]}, "notes_on_the_results": {"known_limit": "Against 12 measured cases on GaN and SiC, ten of this method's conduction edges were within about 0.8 eV, as often high as low. MgO's was about 3 eV too low, and that of an oxide of Al and Ti 1.5 eV too high. So a change in the barrier for electrons between insulators was no better than predicting none. "}, "run_times": ["r²SCAN and HSE06 on the channel's crystal in our DFT code (4 atoms): 11 s on 16 vCPUs (Intel Xeon).", "melt, quench and vibrations of the glass with PET-MAD, 6 runs (98 atoms): 1,162 to 2,651 s each on 4 vCPUs (AMD EPYC, Intel Xeon).", "r²SCAN relaxation of the glass in our DFT code, 6 runs (98 atoms): 187 to 298 s each on 16 vCPUs (AMD EPYC).", "levels of the glass in our DFT code, once with HSE06 and twice with dielectric-dependent PBE0, 6 runs (98 atoms): 358 to 426 s each on 16 vCPUs (AMD EPYC).", "melt and quench of the insulator on the channel with PET-MAD, 10 runs (289 atoms): 646 to 2,012 s each on 16 vCPUs (AMD EPYC, Intel Xeon).", "r²SCAN relaxation of the stack in our DFT code, 10 runs (379 atoms): 439 to 943 s each on 16 vCPUs (AMD EPYC, Intel Xeon)."]}